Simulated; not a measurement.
{"formula": "Nd2Cu2Cd", "space_group": "P4/mbm", "property": "plasma frequency and Fermi velocity", "method": {"name": "r²SCAN", "program": "Our DFT code and BoltzTraP2 26.3.1", "known_error": "In our tests on 28 metals, its plasma frequencies missed the measured ones by 13% in the median and were mostly too high, most of all in the magnets Fe and FeSn, at 1.7 and 2.6 times the measured."}, "notes": ["BoltzTraP2 interpolated the bands from 4056 irreducible k-points. The sums over the Fermi surface are at 300 K, without spin–orbit coupling. The plasma frequency is Drude's, unscreened. All electrons are taken to have one mean free path λ, which isn't calculated. Correlations that make electrons heavier are left out.", "The remaining notes are on the crystal's structure and ground state.", "A real form can lie above another if it is made at high pressure or temperature. DFT can also misrank two forms, as r²SCAN puts rutile above anatase, and hcp Co above bcc.", "Nd is calculated as trivalent, with its 4f electrons held in the core, so their moment and levels are left out. Its PAW file is pslibrary's, regenerated with an added f projector that was set by agreement with VASP."], "structure": {"cell": {"a": 7.718, "c": 3.818}, "sites": [["Nd", "4g", 0.1763, 0.6763, 0], ["Cu", "4h", 0.383, 0.883, 0.5], ["Cd", "2b", 0, 0, 0.5]], "relaxed_in": "r²SCAN", "starting_structure": "a calculated one from the Materials Project"}, "values": {"plasma_frequency_eV": 3.78, "rms_fermi_velocity_1e5_m_per_s": 3.85, "resistivity_times_mean_free_path_1e-16_ohm_m2": 13.9, "lowest_plasma_frequency_eV": 3.73, "highest_plasma_frequency_eV": 3.87, "resistivity_times_mean_free_path_along_best_axis_1e-16_ohm_m2": 13.6, "resistivity_times_mean_free_path_along_worst_axis_1e-16_ohm_m2": 14.1}, "ground_state": {"method": "r²SCAN", "program": "our DFT code", "energy_above_hull_meV_per_atom": 12, "magnetic_order_without_4f_moments": "none"}, "notes_on_the_results": {"notes": ["The plasma frequency is 3.73 eV in the ab plane and 3.87 along c, with a root mean square of 3.78. On their own k-mesh, these sums have 0.84 states per eV and atom at the Fermi level.", "The resistivity times λ is 14.1 × 10⁻¹⁶ Ω m² in the ab plane and 13.6 along c, with a harmonic mean of 13.9.", "The remaining notes are on the crystal's structure and ground state.", "The crystal lies 12 meV per atom above another structure of this formula, one from the Materials Project in space group Cmmm."]}, "run_times": {"this_property": ["Our DFT code, r²SCAN single point with band energies (10 atoms, 192 k-points, bands at 48 k-points): 13 s on 4 vCPUs (AMD EPYC).", "Our DFT code, r²SCAN single point with band energies, 14 runs (10 atoms, 192 k-points): from 9 s (bands at 100 k-points) to 33 s (bands at 1,014 k-points) on 16 vCPUs (AMD EPYC), summing to 5.0 min.", "BoltzTraP2, band interpolation and Boltzmann transport, 5 runs (10 atoms, 10 bands): from 6 s (48 irreducible k-points) to 30 s (1,530 irreducible k-points) on 4 vCPUs (AMD EPYC), summing to 60 s.", "BoltzTraP2, band interpolation and Boltzmann transport (10 atoms, 10 bands, 4,056 irreducible k-points): 1.8 min on 32 vCPUs (AMD EPYC).", "Together these used 2.4 vCPU-hours."]}}